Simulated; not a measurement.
{"formula": "SrTiO3", "space_group": "Pm-3m", "property": "dielectric response", "method": {"name": "r²SCAN perturbation theory, at 0 K", "program": "dft"}, "notes": ["The indices and the reflectance, at normal incidence, hold well below the gap and above the vibrations, and the polarisability is by Clausius and Mossotti's relation.", "Tensors have x along a and y in the plane of a and b, and a Born tensor is that of the atom at its site's listed position, with a row for each direction of the field.", "The listed frequencies are harmonic, at Γ and transverse, with each degenerate set given once, and a negative one is imaginary. Stability away from Γ wasn't calculated.", "The remaining notes are on the crystal's structure and ground state.", "The gap in r²SCAN is typically 20 to 30% too narrow, by our tests."], "structure": {"cell": {"a": 3.907}, "sites": [["Sr", "1a", 0, 0, 0], ["Ti", "1b", 0.5, 0.5, 0.5], ["O", "3c", 0, 0.5, 0.5]], "relaxed_in": "r²SCAN", "starting_structure": "a measured one from the Crystallography Open Database"}, "values": {"static_permittivity": null, "electronic_permittivity": 5.64, "ionic_permittivity": null, "refractive_index": 2.37, "principal_refractive_indices": [2.374, 2.374, 2.374], "birefringence": 0.0, "reflectance_below_the_gap": 0.166, "electronic_polarisability_Å3_per_formula_unit": 8.64, "static_permittivity_tensor": null, "electronic_permittivity_tensor": [[5.64, 0, 0], [0, 5.64, 0], [0, 0, 5.64]], "born_charges_e": [{"site": "Sr", "mean": 2.52}, {"site": "Ti", "mean": 7.14}, {"site": "O", "mean": -3.22, "tensor": [[-5.68, 0, 0], [0, -1.99, 0], [0, 0, -1.99]]}], "infrared_active_frequencies_cm-1": [-87, 161, 536], "permittivity_that_each_adds": null, "other_optical_frequencies_cm-1": [250], "highest_polar_longitudinal_frequency_cm-1": 772}, "measured": ["The measured highest infrared-active phonon that isn't an LO mode is 546 cm⁻¹, at room temperature, by infrared reflectivity, on a bulk crystal (Xu et al., Nature Communications, 2024).", "The measured static permittivity is 316.3, at room temperature, by microwave cavity resonance, on a single crystal (Zhao et al., arXiv:2008.07088, 2020).", "The measured electronic permittivity is 5.1, for light of 0.9 eV, at 300 K, by ellipsometry, on a single crystal (Rössle et al., arXiv:1309.1245, 2013).", "The measured refractive index is 2.264, for light of 2,000 nm, by minimum deviation in a prism, on a single crystal (Bond, Journal of Applied Physics, 1965).", "A measured frequency includes anharmonicity, which a harmonic one leaves out, and a mode that the measurement doesn't see can lie higher.", "A static permittivity can change greatly with temperature where a phonon is soft.", "An index that is measured with visible or near-infrared light lies above its long-wavelength limit, and the more so the nearer the light is to the gap.", "Measured: electronic permittivity 5.1 (cubic perovskite, single crystal, ellipsometry).", "Measured: electronic permittivity 6.1 (refractive index squared).", "Measured: electronic permittivity 5.2 (perovskite).", "Measured: highest zone-centre phonon 546 cm⁻¹ (cubic perovskite, earlier experimental reports).", "Measured: highest zone-centre phonon 544 cm⁻¹ (cubic perovskite, single crystal, 300 K, infrared ellipsometry).", "Measured: refractive index 2.409 (single crystal, at 589 nm).", "Measured: refractive index 2.417 (at 580 nm).", "Measured: refractive index 2.38 (cubic perovskite, single crystal, n0).", "Measured on SrTiO3 (phase not stated): size of the birefringence 0.0024 (single crystal, fully 18O-substituted, approximate low-temperature maximum, under 1.40 kV/cm along [110], rotating analyzer).", "Measured on SrTiO3 (phase not stated): size of the birefringence 0.001 (single crystal, 99% 18O-substituted, ferroelectric, approximate low-temperature maximum, zero field, rotating analyzer)."], "ground_state": {"method": "r²SCAN", "program": "dft", "energy_above_hull_meV_per_atom": 0, "magnetic_order": "none"}, "notes_on_the_results": {"notes": ["The static permittivity is too unsure to count as a result. A vibration at Γ is imaginary, at 87i cm⁻¹, so in r²SCAN the crystal would distort, unless zero-point motion or heat holds it. The ions' response holds only at a minimum. Moving the atoms along the vibration at 87i cm⁻¹ would lower the space group to P4mm, R3m or Amm2, or further, depending on how its components are combined. From the electrons and the real vibrations alone, the static permittivity would be 8.19.", "The lowest optical vibration's kinetic energy is 67% O and 28% Ti, and the highest one's 100% O.", "The structure's symmetry forbids piezoelectricity."], "on_the_method": {"known_error": "In our tests against measurements, in r²SCAN, electronic permittivities over 5, in transition metals' compounds, were typically 16% too high (12 crystals)."}}, "run_times": {"this_property": ["r²SCAN DFPT Γ-point phonons, permittivity and Born charges with their ground state (5 atoms, 256 k-points, 256-point k-mesh for the field's response in a reduced basis): 59 s on 4 vCPUs (Intel Xeon)."]}}